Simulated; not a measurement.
{"formula": "Co2Rh", "space_group": "C2/m", "property": "magnetic ground state among collinear orders", "method": {"name": "r²SCAN", "program": "dft", "known_error": "On metals of V to Ni other than oxides and halides in our tests, it told rightly whether a magnet has a net moment or is an antiferromagnet in 82 of 96, made strong magnets' net moments 14% too large on average, and gave moments to 13 of 22 that have no magnetic order. Its competing phases and elements may have used any of our builds. Put on one zero, their energies agreed within 0.13 meV per atom in nine of ten, but about one magnetic run in fifty ended in another state."}, "notes": ["The moments are spins alone, and a site's is that within a sphere whose radius is about 0.4 of its atom's shortest bond.", "A label such as Co1 counts that element's sites, in the structure's order.", "Moments that are too large can reverse the polarisation's sign, as they do in iron.", "r²SCAN puts the magnetic metals Cr, Fe and Co too low in energy beside many of their compounds, so one that has been made can seem unstable, most of all where that element is among its competing phases.", "In our tests r²SCAN made most magnetic metals' net moments too large, a few by over half. A weak moment can be several times too large, and even a large one may not be real."], "caution": "Some of these results are doubtful; see the notes after them.", "values": {"magnetic_order": "ferromagnetic", "kind_of_order_is_decided_in_this_method": true, "net_moment_μB_per_formula_unit": 4.88, "magnetisation_T": 1.57, "site_moments_μB": {"Co1": 2.15, "Co2": 2.1, "Rh": 0.9}, "spin_polarisation_at_fermi_level_percent": -61, "list_of_orders": [{"order": "parallel spins", "energy_meV_per_magnetic_atom": 0}, {"order": "spins opposed in none of the Co2–Co2 pairs at 2.41 Å, none of the Co1–Co2 pairs at 2.42 Å, half of the Co1–Rh pairs at 2.58 Å and none at 2.66 Å (0.4 μB on Rh)", "energy_meV_per_magnetic_atom": 72}, {"order": "spins opposed in all of the Co2–Co2 pairs at 2.41 Å, none of the Co1–Co2 pairs at 2.42 Å, none of the Co1–Rh pairs at 2.58 Å and all at 2.66 Å (0.2 μB on Rh)", "energy_meV_per_magnetic_atom": 175}]}, "structure": {"cell": {"a": 9.15, "b": 2.752, "c": 6.073, "beta": 108.82}, "sites": [["Co", "4i", 0.0259, 0, 0.2495], ["Co", "4i", 0.346, 0, 0.9589], ["Rh", "4i", 0.3323, 0, 0.3851]], "relaxed_in": "r²SCAN", "starting_structure": "a calculated one from the Alexandria database"}, "ground_state": {"method": "r²SCAN", "program": "dft", "energy_above_hull_meV_per_atom": 10}, "notes_on_the_results": {"notes": ["By their coarse meshes of k-points, the list's energies can be several meV off.", "The polarisation is averaged over about 0.1 eV, and is negative since it favours the minority spin.", "This is the lowest state found from 36 collinear starts. The list's distances and energies, per Co, are from rougher runs with fewer k-points, on the structure relaxed from parallel spins. With the two compared states relaxed and with the full k-points, the best other state lies 70 meV per Co higher. The list leaves out further states, from +195 up.", "The ground state leaves out spin–orbit coupling, which is strong on Rh, and can change or remove the moments, and with them the order and any gap."]}}